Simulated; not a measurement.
{"formula": "Ti3C2Sb", "space_group": "P6_3/mmc", "property": "Bader charges", "method": {"name": "r²SCAN, with Bader's analysis of the density", "program": "our DFT code", "known_error": "In our tests on over 100 crystals, our DFT code's and VASP's mean charges of an element differed by 0.01 e in the median, and by about 0.3 e at most, in perchlorates, where our DFT code's match a calculation with all the electrons."}, "notes": ["Sites are numbered by element in the order of the structure's list, and are given only where an element's atoms differ by 0.05 e or more.", "A Bader charge is not an oxidation state: in a salt it's usually smaller, and in an alloy it also counts how the atoms share the space.", "Our own script averages the atoms' charges, and gives any maximum of the density on a bond between two like atoms of a non-metal or metalloid to those atoms.", "Electrons between the atoms, as in an electride, count as an atom's unless the density has a maximum there.", "The values leave out spin–orbit coupling."], "values": {"mean_charges_e": {"Ti": 1.61, "C": -1.97, "Sb": -0.88}, "charges_of_unlike_sites_e": {"Ti1": 1.74, "Ti2": 1.54}, "mean_basin_volumes_Å3": {"Ti": 9.0, "C": 13.5, "Sb": 25.4}}, "structure": {"cell": {"a": 3.175, "c": 18.221}, "sites": [["Ti", "2a", 0, 0, 0], ["Ti", "4f", "1/3", "2/3", 0.1267], ["C", "4f", "1/3", "2/3", 0.5698], ["Sb", "2b", 0, 0, 0.25]], "relaxed_in": "r²SCAN", "starting_structure": "a calculated one, made by putting other elements into a structure from the Materials Project or the Crystallography Open Database and relaxing it with the learned potential PET-OMat"}, "ground_state": {"method": "r²SCAN", "program": "our DFT code", "energy_above_hull_meV_per_atom": 0, "magnetic_order": "none"}, "run_times": {"this_property": ["Our DFT code, r²SCAN single point with Bader charges (12 atoms, 768 k-points): 16 s on 4 vCPUs (AMD EPYC)."]}}